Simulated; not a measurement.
{"step": "SiI2N(C(CH3)(NCH3))(CH3)* → SiIN(C(CH3)(NCH3))(CH3)* + I*", "face": "δ-Ni₂Si(100)", "about": "Part of a network of reactions for the thermal atomic layer deposition of Ni2Si on itself. The slab was cut from the crystal at rev-vdW-DF2's lattice (a = 5.016, b = 3.715, c = 7.040 Å), and is 6.9 Å thick, with its lowest 44% of atoms held and Ni outermost. In rev-vdW-DF2 it had the lowest surface energy, by only 1 to 3%, of 57 endings of 9 low-index faces that aren't polar, each in its smallest cell, at chemical potentials midway between those of the film's equilibria with its two neighbouring solids. In rev-vdW-DF2's tests of this slab with Cl, CO and an adatom, a finer k-mesh than the energies' moved an energy of adsorption by up to 0.007 eV (0.5%), a wider cell (where the site was the same) by 0.009 eV (0.7%), and more held layers by 0.07 eV (5.0%), where the percentages are of those energies' mean size. The film is taken to be this form of the crystal, though it may grow in another, or be amorphous.", "method": "Plane-wave PAW DFT in our DFT code. rev-vdW-DF2 made the structures and vibrations, from starts that learned potentials proposed, and r²SCAN+rVV10, optB88-vdW and RPBE are single points on those structures. optB88-vdW is close kin to rev-vdW-DF2, so their agreement shows little, and RPBE has no dispersion, so it binds large fragments too weakly. A star marks what is adsorbed. Each fragment is alone in its cell on a clean face, where a film that grows is crowded and rough. Energies are electronic, with no zero-point energy unless they say so. The slab is Ni48Si24, with its lowest 32 atoms held, in a cell of 1.05 nm² by 25 Å, with a dipole correction. Its k-mesh is 2×2 shifted for structures and 3×3 for energies, which are extrapolated from a Gaussian smearing of 0.2 eV. Each energy had a search for lower electronic states. rev-vdW-DF2's also tested for a magnet, and the other methods have spin only where it found one. Wavenumbers are with the slab held still, so by the reduced mass the stretch of a bond to one of its atoms is too low, by up to about half where that atom is much the lighter. Reactants and products are each at their lowest found, and apart, from runs that aren't among those timed here. Atoms count as bonded within 1.22 times the sum of their covalent radii plus 0.1 Å, and hollows of different stacking aren't told apart.", "search": "The learned potential PET-MAD began 18 scans and 40 guesses with the bonds half made, and refined the lowest, which it also tried at 24 other places. Another learned potential climbed from 32 copies of the lowest tops. DFT tried 3 of the lowest paths, and a lower one may exist. Moves between sites and conformers are taken to be faster than the step. One calculator jumped between all these structures, which is the likely cause of any warning on its trajectory's energy.", "known_errors": ["Against 15 barriers of small molecules on Ru, Rh, Ir and NiAl, derived from measurements (three are those of functionals that match molecular beams, one of them RPBE), the mean absolute error was 0.41 eV (46% of the mean size) in rev-vdW-DF2, 0.50 (55%) in r²SCAN+rVV10, 0.35 (39%) in optB88-vdW and 0.16 (18%) in RPBE. On average rev-vdW-DF2 put the 7 from the gas 0.56 eV (77%) too low, the 5 splittings on the surface 0.29 eV (31%) too low and the 3 recombinations 0.28 eV (22%) too high. In rev-vdW-DF2, 29 differences between them of over 0.2 eV (0.87 on average) were 58% off, and 86% had the right sign. So rev-vdW-DF2 missed our pass mark (0.2 eV and 25%, with differences under 50% off and 85% right in sign). RPBE met it. Trends between faces are barely tested. No measured case had a halogen, a precursor or a large ligand, or was on Mo or a silicide.", "A random 162 steps were searched again on PET-MAD alone, about three times as hard and from another seed. In rev-vdW-DF2 its top was over 0.1 eV lower (about 14% of a typical barrier) in 24, and that much higher in 11. Only 10 of the lower ones were converged saddles that lead to the products, and those were at most 0.5 eV lower.", "As a test of the program alone, VASP made r²SCAN+rVV10 single points on the same structures for 1099 steps of smaller fragments without spin. Its barriers differed from our DFT code's by a mean 0.004 eV (0.6% of their mean size), and by at most 0.03."], "outcome": "The top is a saddle that was converged on DFT's forces, with a negative curvature along its mode. DFT relaxations from its two sides gave the structures before and after it. Those could stop at 0.05 eV/Å, so either may be a shelf and no true minimum.", "top_above_the_reactants_eV": {"rev-vdW-DF2": 0.06, "r²SCAN+rVV10": 0.09, "optB88-vdW": 0.04, "RPBE": 0.11, "range": "0.07 eV, of values near zero (0.05 eV without RPBE)"}, "reaction_energy_eV": {"rev-vdW-DF2": -1.05, "r²SCAN+rVV10": -1.14, "optB88-vdW": -0.97, "RPBE": -0.98, "range": "0.17 eV, 16% of their mean size (0.17 eV without RPBE)", "signs": "agree"}, "rates": {"about": "By transition-state theory, at kT/h over the highest in free energy of the top and the two sides, with no tunnelling, diffusion or count of equivalent paths. Where two fragments meet, a constant is per site, and is to be multiplied by both coverages. The adsorbate's atoms vibrate harmonically on a rigid slab, with imaginary modes and those under 50 cm⁻¹ raised to that, which understates the entropy of what is loosely bound.", "°C": [200, 300, 400], "forward": {"rev-vdW-DF2_zero_point_change_to_the_top_eV": -0.01, "rev-vdW-DF2_prefactor_over_the_top_at_300_°C_per_s": "3.4e+12", "log10_rate_constant_per_s": {"rev-vdW-DF2": [12.0, 12.1, 12.2], "r²SCAN+rVV10": [11.6, 11.8, 11.9], "optB88-vdW": [12.2, 12.3, 12.3], "RPBE": [11.5, 11.7, 11.8], "range": [0.7, 0.6, 0.5], "range_without_RPBE": [0.6, 0.5, 0.4]}}, "backward": {"rev-vdW-DF2_zero_point_change_to_the_top_eV": 0.0, "rev-vdW-DF2_prefactor_over_the_top_at_300_°C_per_s": "6.7e+11", "log10_rate_constant_per_s": {"rev-vdW-DF2": [0.1, 2.2, 3.6], "r²SCAN+rVV10": [-1.2, 1.1, 2.7], "optB88-vdW": [1.1, 3.0, 4.3], "RPBE": [0.3, 2.3, 3.7], "range": [2.3, 1.9, 1.6], "range_without_RPBE": [2.3, 1.9, 1.6]}}}, "in_rev-vdW-DF2": {"apart": {"SiI2N(C(CH3)(NCH3))(CH3)*": "N to 1 Ni (×2); Si to 2 Ni; I to 2 Ni", "SiIN(C(CH3)(NCH3))(CH3)*": "N to 1 Ni; Si to 3 Ni and 1 Si; I to 2 Ni", "I*": "I to 2 Ni"}, "along_the_path": {"before": {"eV_against_the_top_on_the_structures_mesh": -0.05, "parting_Si16–I18_Å": 2.87, "bonded": "N to 1 Ni (×2); Si to 2 Ni; I to 2 Ni"}, "top": {"eV_against_the_top_on_the_structures_mesh": 0.0, "parting_Si16–I18_Å": 3.4, "bonded": "N to 1 Ni (×2); Si to 2 Ni; I to 2 Ni"}, "after": {"eV_against_the_top_on_the_structures_mesh": -0.79, "parting_Si16–I18_Å": 5.85, "bonded": "N to 1 Ni (×2); Si to 4 Ni and 1 Si; I to 2 Ni"}}, "at_the_top": {"bonds_to_the_slab_Å": {"N5–Ni(s)": [1.95], "N11–Ni(s)": [2.06], "Si16–Ni(s)": [2.17, 2.41], "I18–Ni(s)": [2.61, 2.63]}, "own_bonds_Å": {"C1–N5": 1.48, "N5–C6": 1.3, "C6–C7": 1.51, "C6–N11": 1.43, "N11–C12": 1.5, "N11–Si16": 1.9, "Si16–I17": 2.56}, "bader_charge_e": -0.2, "bader_charges_e": {"C1": 0.3, "N5": -1.09, "C6": 0.94, "C7": 0.02, "N11": -1.3, "C12": 0.28, "Si16": 1.15, "I17": -0.44, "I18": -0.3}, "work_function_eV": {"clean": 4.95, "with_it": 4.03}, "d_band_centre_of_the_bonded_atoms_when_clean_eV": -1.46, "largest_move_of_a_slab_atom_Å": 0.32, "wavenumbers_cm-1": "16i 32 38 54 61 76 93 107 109 131 149 168 188 201 226 243 280 334 343 381 431 452 509 571 631 782 936 986 1003 1052 1067 1093 1103 1135 1208 1349 1377 1402 1407 1417 1434 1434 1448 1464 1538 2919 2930 2943 2989 3004 3026 3029 3037 3075", "structure_Å": "C1 0.00 0.00 2.73; H2 -0.56 -0.69 3.39; H3 -0.71 0.47 2.04; H4 0.47 0.79 3.34; N5 1.03 -0.72 1.95; C6 1.84 -1.48 2.62; C7 1.70 -1.62 4.12; H8 2.62 -2.00 4.57; H9 1.48 -0.65 4.58; H10 0.88 -2.32 4.38; N11 2.90 -2.22 2.02; C12 3.12 -3.55 2.67; H13 2.16 -4.07 2.76; H14 3.60 -3.47 3.66; H15 3.77 -4.15 2.02; Si16 4.47 -1.26 1.54; I17 4.47 0.67 3.22; I18 6.81 -3.67 2.06; Ni(s) 0.73 -0.22 0.09; Ni(s) 3.15 -2.57 0.01; Ni(s) 5.00 -0.82 -0.52; Ni(s) 7.69 -3.34 -0.40; Ni(s) 5.95 -5.14 0.08"}}, "run_times": ["a search for a fragment's poses with the learned potential PET-MAD (90 atoms): 1,326 s on 16 vCPUs (Intel Xeon).", "a search for a step's saddles with the learned potential PET-MAD (90 atoms): 1,264 s on 16 vCPUs (Intel Xeon).", "rev-vdW-DF2 search for a saddle and its ends in our DFT code, with the learned potential PET-MAD choosing the steps, 2 runs (90 atoms): 677 to 1,787 s each on 16 vCPUs (AMD EPYC, Intel Xeon).", "rev-vdW-DF2 relaxation of a slab in our DFT code (72 atoms): 23 s on 16 vCPUs (AMD EPYC).", "rev-vdW-DF2 single point on a slab in our DFT code, with a search for lower electronic states, 3 runs (72 to 90 atoms): 17 to 348 s each on 16 vCPUs (AMD EPYC, Intel Xeon).", "r²SCAN+rVV10 single point on a slab in our DFT code, with a search for lower electronic states, 2 runs (72 to 90 atoms): 100 to 134 s each on 16 vCPUs (AMD EPYC).", "optB88-vdW single point on a slab in our DFT code, with a search for lower electronic states, 2 runs (72 to 90 atoms): 37 to 49 s each on 16 vCPUs (AMD EPYC).", "RPBE single point on a slab in our DFT code, with a search for lower electronic states, 2 runs (72 to 90 atoms): 30 to 54 s each on 16 vCPUs (AMD EPYC, Intel Xeon).", "searches for saddles and their ends with a learned potential, and not DFT (90 atoms): 28 s on one shared H100.", "rev-vdW-DF2 force constants of an adsorbate by finite differences in our DFT code, 3 runs (90 atoms): 521 to 1,331 s each on 16 vCPUs (AMD EPYC, Intel Xeon)."]}